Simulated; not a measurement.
{"formula": "RbBBr4", "space_group": "Cmcm", "property": "refractive index and optical absorption", "method": {"name": "r²SCAN+rVV10 by independent particles, moved to HSE06's gap, without excitons, local fields, phonons or spin–orbit coupling", "program": "dft", "known_error": "In our tests on 54 crystals with direct gaps over 1.2 eV, it missed the refractive index measured below the gap by 3% on average, while Abbe numbers were about a quarter too high, and absorption near the edge was often only half the measured."}, "notes": ["The onsets rest on HSE06's gap, which is too narrow in such halides, and leave out excitons, which lower a real edge and so take back part of that error. In our tests on five, that gap lay from 1.5 eV under the measured edge of absorption to 0.3 above it.", "The remaining notes are on the crystal's structure and ground state.", "The gap of a halide in r²SCAN+rVV10 is typically 25 to 35% too narrow, by our tests."], "caution": "Some of these results are doubtful; see the notes after them.", "structure": {"cell": {"a": 7.003, "b": 11.83, "c": 9.542}, "sites": [["Rb", "4c", 0, 0.1609, 0.25], ["B", "4c", 0, 0.8061, 0.25], ["Br", "8f", 0, 0.2961, 0.5801], ["Br", "8g", 0.2348, 0.9069, 0.25]], "relaxed_in": "r²SCAN+rVV10", "starting_structure": "a calculated one from the Alexandria database"}, "values": {"refractive_index_at_long_wavelengths": 1.71, "electronic_permittivity": 2.93, "refractive_index_at_589_nm": 1.74, "refractive_index_at_589_nm_by_polarisation": {"along a": 1.74, "along b": 1.74, "along c": 1.73}, "birefringence_at_long_wavelengths": 0.011, "birefringence_at_589_nm": 0.011, "abbe_number": 40, "onset_of_direct_absorption_at_1_per_μm_eV": 6.15, "onset_above_band_gap_eV": 0.21, "onset_of_direct_absorption_at_10_per_μm_eV": 6.6, "direct_absorption_at_589_nm_per_μm": 0, "efficiency_of_an_ideal_solar_cell_0.5_μm_thick_by_direct_absorption_percent": 0.0}, "ground_state": {"method": "r²SCAN+rVV10", "program": "dft", "energy_above_hull_meV_per_atom": 14, "magnetic_order": "none"}, "notes_on_the_results": {"notes": ["Every transition is moved up by 0.82 eV, which makes the least direct gap 5.97 eV, as in HSE06. The band gap in HSE06 is 5.94 eV, and without phonons nothing is absorbed between the two.", "The transition across r²SCAN+rVV10's least direct gap, at Γ, is forbidden or nearly so: its Kane energy 2|p|²/m is under 0.01 eV. The first transition at that point whose mean Kane energy is 1 eV or more lies 0.17 eV higher.", "Some polarisation reaches 1 per μm at 6.12 eV, and at 6.44 eV all of them do, a spread of 0.32 eV. By axis, it is first reached at 6.12 eV along a, 6.44 eV along b and 6.17 eV along c.", "Up to 13 eV, the mean ε₂, smoothed by 0.1 eV, has peaks of 4.2 at 8.5 eV and 5.9 at 10.1 eV.", "Spin–orbit coupling, which is left out, narrows the band gap by 0.06 eV, and may move the onsets by as much.", "The remaining notes are on the crystal's structure and ground state.", "The crystal's relaxation began in space group P2_1/m with 12 atoms in the primitive cell, and ended within 0.03 Å of the higher symmetry of space group Cmcm.", "The crystal lies 14 meV per atom above another structure of this formula, one built by analogy with a form of RbBCl₄, in space group Pnma."]}, "run_times": {"this_property": ["HSE06 single point with band energies (12 atoms, 20 k-points, bands at 7 k-points): 17 s on 16 vCPUs (Intel Xeon).", "r²SCAN+rVV10 single point with independent-particle optics (12 atoms, 48 k-points, 109 bands, k·p interpolation between the k-points): 99 s on 4 vCPUs (Intel Xeon).", "r²SCAN+rVV10 single point with independent-particle optics (12 atoms, 48 k-points, 1 k-point for the optics, 37 empty bands): 40 s on 4 vCPUs (Intel Xeon).", "Together these used 14 vCPU-minutes."]}}